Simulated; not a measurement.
{"formula": "HgZnS2", "space_group": "P-4m2", "property": "Seebeck coefficient against doping and temperature", "of": {"carriers": "electrons"}, "method": {"name": "Boltzmann equation at a constant relaxation time, on HSE06's bands with spin–orbit coupling, as our own script fitted them to its levels and r²SCAN's", "program": "The DFT code and BoltzTraP2 26.3.1", "known_error": "In our tests on 16 doped crystals with gaps under 1 eV in r²SCAN, it missed 66 measured coefficients by 20 μV/K in the median, and nine in ten by under 70."}, "notes": ["BoltzTraP2 interpolated the bands from 202 k-points that symmetry leaves distinct, and misses further points near the edges by about 1 meV.", "Each mass is that of one parabolic band with as many electrons and the same conductivity or Seebeck coefficient.", "The values without an axis are for grains of all orientations side by side.", "While one sign of carrier conducts, the coefficient depends on how the relaxation time changes with energy, and not on its length. The second set of values has scattering in proportion to the density of states, which in doped crystals missed measurements by more, nearly always falling short, and sometimes had the wrong sign.", "The highest power factor is sought among the dopings of 10¹⁷ to 10²¹ per cm³ that give the coefficient the carriers' own sign, and leave the Fermi level within 0.5 eV of the gap.", "Doping only moves the Fermi level in the static crystal's bands, which is crude at 10²¹ per cm³. Phonon drag and polarons are left out, and whether the crystal can be so doped or so heated isn't calculated."], "caution": "Some of these results are doubtful; see the notes after them.", "structure": {"cell": {"a": 3.963, "c": 5.744}, "sites": [["Hg", "1a", 0, 0, 0], ["Zn", "1c", 0.5, 0.5, 0.5], ["S", "2g", 0, 0.5, 0.28]], "relaxed_in": "r²SCAN", "starting_structure": "a calculated one from the Open Quantum Materials Database"}, "values": {"net_doping_per_cm3": [1e+18, 1e+19, 1e+20, 1e+21], "seebeck_coefficient_microvolt_per_K": {"300 K": [-248, -90, -25, null], "600 K": [-338, -158, -49, null], "900 K": [-394, -206, -73, null]}, "seebeck_coefficient_with_scattering_by_density_of_states_microvolt_per_K": {"300 K": [-197, -56, -7, null], "600 K": [-282, -108, -16, null], "900 K": [-334, -149, -27, null]}, "seebeck_coefficient_by_axis_microvolt_per_K": {"a": {"300 K": [-247, -90, -24, null], "600 K": [-337, -157, -48, null], "900 K": [-393, -205, -72, null]}, "c": {"300 K": [-248, -91, -25, null], "600 K": [-339, -159, -50, null], "900 K": [-396, -208, -75, null]}}, "conductivity_over_relaxation_time_1e18_per_ohm_m_s": {"300 K": [0.19, 1.7, 12, null], "600 K": [0.17, 1.6, 12, null], "900 K": [0.16, 1.5, 12, null]}, "conductivity_over_relaxation_time_by_axis_1e18_per_ohm_m_s": {"a": {"300 K": [0.19, 1.8, 13, null], "600 K": [0.18, 1.7, 12, null], "900 K": [0.16, 1.6, 12, null]}, "c": {"300 K": [0.17, 1.6, 12, null], "600 K": [0.16, 1.5, 12, null], "900 K": [0.15, 1.5, 12, null]}}, "undoped_seebeck_coefficient_microvolt_per_K": {"900 K": -553}, "undoped_seebeck_coefficient_with_scattering_by_density_of_states_microvolt_per_K": {"900 K": -847}, "undoped_seebeck_coefficient_by_axis_microvolt_per_K": {"a": {"900 K": -555}, "c": {"900 K": -548}}, "undoped_conductivity_over_relaxation_time_1e18_per_ohm_m_s": {"900 K": 0.00042}, "undoped_conductivity_over_relaxation_time_by_axis_1e18_per_ohm_m_s": {"a": {"900 K": 0.00043}, "c": {"900 K": 0.00039}}, "undoped_carriers_of_each_sign_per_cm3": {"900 K": 2100000000000000.0}, "fermi_level_above_the_conduction_band_bottom_eV": {"300 K": [0.0, 0.11, 0.43, null], "600 K": [-0.07, 0.08, 0.42, null], "900 K": [-0.16, 0.04, 0.41, null]}, "conductivity_mass_in_electron_masses": {"300 K": [0.15, 0.16, 0.23, null], "600 K": [0.16, 0.17, 0.23, null], "900 K": [0.18, 0.18, 0.23, null]}, "seebeck_mass_in_electron_masses": {"300 K": [0.14, 0.15, 0.18, null], "600 K": [0.15, 0.15, 0.18, null], "900 K": [0.15, 0.16, 0.18, null]}, "highest_power_factor_over_relaxation_time_1e10_W_per_m_K2_s": {"300 K": 1.5, "600 K": 4.1, "900 K": 7.4}, "doping_at_that_power_factor_per_cm3": {"300 K": 5e+18, "600 K": 1e+19, "900 K": 3e+19}, "seebeck_coefficient_at_that_power_factor_microvolt_per_K": {"300 K": -134, "600 K": -135, "900 K": -135}, "gap_of_these_bands_eV": 1.54}, "ground_state": {"method": "r²SCAN", "program": "dft", "energy_above_hull_meV_per_atom": 34, "magnetic_order": "none"}, "notes_on_the_results": {"notes": ["The bands are r²SCAN's, corrected by a fit to HSE06's own levels at 64 k-points. Near the edges the fit misses a point that is left out of it by about 4 meV, on average.", "The bands have a gap of 1.54 eV, against a gap of 0.89 eV in r²SCAN with spin–orbit coupling.", "Within 0.3 eV of their bottom, the conduction bands have minima at Γ (one valley).", "The undoped values hang on the gap, and the coefficient above all on the assumption that electrons and holes have the same relaxation time. At 900 K they hold only for a perfect crystal, since a real one's defects can outnumber so few carriers. At 900 K the coefficient can be tens of μV/K off, since the sums count no state over 18 kT from the Fermi level. At 300 and 600 K the gap is too wide for the sums to give them.", "A null Seebeck coefficient at one doping is where the Fermi level would lie over 0.5 eV beyond the gap, which wasn't calculated.", "The remaining notes are on the crystal's structure and ground state.", "Learned potentials relaxed some other structures of this formula and put them higher, and DFT didn't calculate them, so one may still be lower.", "Without spin–orbit coupling, a narrow gap in r²SCAN of a compound of Sb, Te, Hg or Tl can be too wide as well as too narrow."]}, "run_times": {"this_property": ["r²SCAN+SOC single point with band energies, 5 runs (4 atoms, 192 k-points): from 12 s (bands at 12 k-points) to 25 s (bands at 54 k-points) on 4 vCPUs (AMD EPYC), summing to 94 s.", "r²SCAN+SOC single point with band energies (4 atoms, 192 k-points, bands at 95 k-points): 10 s on 16 vCPUs (AMD EPYC).", "Gaussian-process model of a hybrid's correction to the bands, 3 runs: 1 to 2 s each on 4 vCPUs (AMD EPYC), summing to 4 s.", "HSE06+SOC single point with band energies, 2 runs (4 atoms, 72 k-points, light settings): 58 s (bands at 20 k-points) and 59 s (bands at 28 k-points) on 16 vCPUs (AMD EPYC).", "BoltzTraP2, band interpolation and Boltzmann transport (4 atoms, 8 bands, 202 irreducible k-points): 16 s on 4 vCPUs (AMD EPYC).", "BoltzTraP2, band interpolation and search for valleys (4 atoms, 8 bands, 202 irreducible k-points): 19 s on 4 vCPUs (AMD EPYC).", "Together these used 43 vCPU-minutes."]}}